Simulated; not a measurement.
{"formula": "LaRh5SbP2", "space_group": "P4/mmm", "property": "relaxed structure and formation energy", "method": {"name": "r²SCAN", "program": "dft", "known_error": "On compounds other than oxides and halides in our tests, it missed measured formation enthalpies by 0.06 eV per atom and volumes by 1.6% on average. Its competing phases and elements may have used any of our builds. Put on one zero, their energies agreed within 0.13 meV per atom in nine of ten, but about one magnetic run in fifty ended in another state."}, "notes": ["A learned potential took the relaxation's first steps, and DFT finished it. No distortion of lower symmetry was looked for, except any that an order of spins or orbitals brings, so the crystal may be unstable against one.", "The values with spin–orbit coupling rest on a further run, with no atom moved. All the others leave it out.", "The hull is built from a list of measured and predicted phases of these elements, in the same method. Most of those were relaxed by a learned potential and then loosely by DFT, which in a few left the potential's cell as it was.", "In our tests the cohesive energies of 22 transition metals missed by 0.4 eV per atom on average, and a compound carries its elements' errors in proportion.", "The states at the Fermi level are averaged over about 0.1 eV.", "A label such as Rh1 counts that element's sites, in the structure's order.", "Our list of phases has no other structure of this formula, so none was compared."], "values": {"formation_energy_eV_per_atom": -0.866, "energy_above_hull_meV_per_atom": 78, "cohesive_energy_eV_per_atom": 5.36, "band_gap_eV": 0.0, "states_at_fermi_level_per_eV_per_atom": 0.31, "unenhanced_sommerfeld_coefficient_mJ_per_K2_per_mol_of_atoms": 0.73, "density_g_per_cm3": 8.42, "volume_Å3_per_atom": 18.35, "magnetic_order": "none", "formation_energy_with_spin_orbit_eV_per_atom": -0.86, "band_gap_with_spin_orbit_eV": 0.0, "states_at_fermi_level_with_spin_orbit_per_eV_per_atom": 0.31, "dimensions_of_bonding": 3, "is_polar": false, "nearest_neighbours_Å": {"Rh–P": 2.27, "Rh–Sb": 2.66, "La–Rh": 2.85}, "neighbours": {"La": "4 Rh at 2.85 Å [square]", "Rh1": "2 P at 2.27 Å (180° apart) and 4 La at 2.85 Å", "Rh2": "2 P at 2.28 Å (124° apart), 2 Sb at 2.66 Å and 4 Rh at 2.85 Å", "Sb": "8 Rh at 2.66 Å [cube]", "P": "5 Rh (1 at 2.27 and 4 at 2.28 Å) [distorted PRh₅ square pyramid]"}, "lowest_mixture_of_other_formulas": [{"formula": "Rh2P", "space_group": "Fm-3m", "share_of_atoms": 0.333, "formation_energy_eV_per_atom": -0.844, "structure_is_from": "the Materials Project"}, {"formula": "LaRh2Sb2", "space_group": "P4/nmm", "share_of_atoms": 0.278, "formation_energy_eV_per_atom": -0.944, "structure_is_by_analogy": true}, {"formula": "La2Rh7P4", "space_group": "Pmn2_1", "share_of_atoms": 0.241, "formation_energy_eV_per_atom": -1.093, "structure_is_by_analogy": true}, {"formula": "LaRh5P2", "space_group": "Immm", "share_of_atoms": 0.148, "formation_energy_eV_per_atom": -0.927, "structure_is_from": "Alexandria"}], "energy_above_that_mixture_meV_per_atom": 78}, "structure": {"cell": {"a": 4.035, "c": 10.143}, "sites": [["La", "1a", 0, 0, 0], ["Rh", "1c", 0.5, 0.5, 0], ["Rh", "4i", 0, 0.5, 0.3292], ["Sb", "1b", 0, 0, 0.5], ["P", "2h", 0.5, 0.5, 0.224]], "relaxed_in": "r²SCAN", "before_relaxation": {"source": "a calculated one from the Alexandria database", "space_group": "P4/mmm", "cell": {"a": 4.066, "c": 10.198}, "sites": [["La", "1a", 0, 0, 0], ["Rh", "1c", 0.5, 0.5, 0], ["Rh", "4i", 0, 0.5, 0.3288], ["Sb", "1b", 0, 0, 0.5], ["P", "2h", 0.5, 0.5, 0.2239]]}}, "notes_on_the_results": {"notes": ["The formation energy is relative to double hcp La, fcc Rh, rhombohedral Sb and black P (measured enthalpies usually start from red P or else from white P, which lies higher).", "No lower state came from starting with parallel spins."]}, "run_times": {"relaxation_and_ground_state": ["The learned potential PET-MAD, first guess at the structure, which DFT may not use (9 atoms): 10 s on 4 vCPUs (Intel Xeon).", "r²SCAN single point, 5 runs (9 atoms): from 8 s (196 k-points, spin-polarised, light settings) to 11 s (576 k-points) on 4 vCPUs (AMD EPYC), summing to 45 s.", "r²SCAN relaxation (9 atoms, 256 k-points, 5 steps): 11 s on 4 vCPUs (AMD EPYC).", "r²SCAN single point with band energies (9 atoms, 256 k-points, bands at 148 k-points): 8 s on 16 vCPUs (AMD EPYC).", "r²SCAN single point with density of states (9 atoms, 147 k-points, 1,176-point k-mesh for the density of states): 11 s on 4 vCPUs (AMD EPYC).", "r²SCAN+SOC single point with density of states (9 atoms, 147 k-points, 1,176-point k-mesh for the density of states): 19 s on 16 vCPUs (AMD EPYC).", "Together these used 12 vCPU-minutes."]}}